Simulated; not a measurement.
{"formula": "Y2Si2O7", "space_group": "P2_1/m", "property": "point defect", "of": {"defect": "As on Si's site", "site": ["Si", "2e", 0.7131, 0.25, 0.1326]}, "method": {"name": "r²SCAN supercell at one k-point, searched from several starting structures in PBEsol, corrected for its size, and set against HSE06's band edges", "program": "VASP 6.6.1, with our DFT code for the band edges and the permittivity, and pydefect 0.10.1 for the correction", "known_error": "Twenty donors' levels were 0.15 eV from measured ones on average, but the seven deeper than 0.1 eV were 0.4 off and the worst 1.4; formation energies were 0.5 eV off for Schottky and Frenkel pairs, nearly all in halides, and a like calculation of neutral oxygen vacancies was 0.8 eV off."}, "notes": ["The remaining notes are on the crystal's structure and ground state.", "A real form can lie above another if it is made at high pressure or temperature. DFT can also misrank two forms, as r²SCAN puts rutile above anatase, and hcp Co above bcc.", "The gap in r²SCAN is typically 20 to 30% too narrow, by our tests."], "caution": "Some of these results are doubtful; see the notes after them.", "values": {"host_band_gap_eV": 7.07, "stable_charges": [1, -1], "transition_levels": [{"charges": "+1/-1", "above_valence_band_eV": 3.45, "below_conduction_band_eV": 3.62}], "formation_energy_with_fermi_level_at_valence_band_top_eV": {"+1": -2.32, "-1": 4.58}, "formation_energy_with_fermi_level_in_mid_gap_eV": 1.05, "growth_for_these_energies": {"favours_the_defect": "most", "chemical_potentials_from_elements_at_0_K_eV": {"As": 0.0, "Si": -4.67}, "in_equilibrium_with": ["elemental As", "solid Y₂SiO₅ from the Materials Project", "solid YAsO₄ from the Materials Project"]}}, "structure": {"cell": {"a": 5.039, "b": 8.074, "c": 7.342, "beta": 108.82}, "sites": [["Y", "4f", 0.2296, 0.0079, 0.2521], ["Si", "2e", 0.1532, 0.25, 0.5732], ["Si", "2e", 0.7131, 0.25, 0.1326], ["O", "2e", 0.4279, 0.25, 0.1856], ["O", "2e", 0.9288, 0.25, 0.6872], ["O", "2e", 0.9897, 0.25, 0.3354], ["O", "4f", 0.2173, 0.5847, 0.9663], ["O", "4f", 0.3305, 0.0805, 0.5934]], "relaxed_in": "r²SCAN", "starting_structure": "a calculated one from the Materials Project"}, "ground_state": {"method": "r²SCAN", "program": "our DFT code", "energy_above_hull_meV_per_atom": 6, "magnetic_order": "none"}, "notes_on_the_results": {"notes": ["Charges from +1 to −1 were calculated, in a supercell of 66 atoms whose images lie 9.5 Å apart. There, at one mean-value k-point, away from Γ, VASP relaxed 13 defect structures with PBEsol, and then, with r²SCAN, the best at each charge that the defect held. A relaxation stops, often at its first step in the second functional, once it is predicted to gain under 4 meV more in the first or 8 meV in the second, and that gain is counted. One that runs out of steps may have up to 50 meV left. The size correction (after Kumagai and Oba) uses a static permittivity of 8.8 to 10.1 by axis. Of two sites it is on the one that is lowest at a charge of +1, by 0.09 eV in PBEsol. Its other charges were started only there, and on another site its levels may differ.", "Aligned by the mean electrostatic potential, HSE06's valence-band top lies 0.82 eV below r²SCAN's, and its conduction-band bottom 0.27 eV above r²SCAN's, whose gap is 5.98 eV with the supercell's settings. Unless it is said below, a deep level stays put while those edges move, so its depth changes by that edge's shift.", "The level (+1/−1) takes more than one electron at once (negative U), and there the charge 0 lies 0.35 eV higher with its hole self-trapped (and its self-interaction taken out).", "At a charge of +1, it has 4 O at 1.67 to 1.74 Å, where Si had 4 O at 1.61 to 1.68 Å. At a charge of −1, it has 3 O at 1.78 Å, where Si had 4 O at 1.61 to 1.68 Å (of which 1 O is now 2.94 Å away), and lies 1.1 Å off the site.", "The following capture's numbers are only for information, and aren't settled, since one of its two states is never stable. At a charge of 0 the defect can capture an electron from the conduction-band bottom, which frees 3.97 eV. The atoms then move, by 3.2 amu^½ Å in mass-weighted distance, and give 1.58 eV to phonons, so the emission peaks at 2.39 eV. Of that relaxation, 0.46 eV is the correction for the cell's size, mostly for the ions' polarisation beyond it. The motion and its forces are only those within the cell. By the forces that set off that motion, the phonons' mean energy is 71 meV, and so the Huang–Rhys factor is 22. That makes the band 0.79 eV wide at half its height in the cold, and 0.84 eV at 300 K. The two states' parabolas cross 0.90 eV up, which is the classical barrier to capture without light. Any error in HSE06's gap passes into these energies. This capture is at the level (0/−1), 3.10 eV above the valence-band top and 3.97 eV below the conduction-band bottom. That isn't among the levels above, since the state at a charge of 0 misses being stable by 0.35 eV where it comes nearest. In that state the hole traps itself. 37% of its orbital is on one As, with 46% in all on three O nearby. The As's 3 bonds to O, of 1.78 Å, shorten by 0.07 Å. The As moves 0.27 Å relative to those neighbours.", "With the Fermi level at the valence-band top, the formation energy is 1.48 eV at a charge of 0. By these runs that charge is never stable.", "O₂ is taken as no richer than at 1000 K and 1 bar, and all else is at 0 K. With the Fermi level less than 2.32 eV above the valence-band top, or less than 2.49 eV below the conduction-band bottom, its energy is below zero, so it would form until it had pushed the Fermi level back.", "Only the nearest neighbours are listed, so longer bonds may be left out. HSE06 often makes so wide a gap too narrow, by a few tenths of an eV or, in the widest, by over 2 eV, so levels may lie further from one edge or both than is given, and one just inside the true gap may be missed. The edges' error also passes into the formation energies of charged states, and of those with a shallow or localised carrier.", "The remaining notes are on the crystal's structure and ground state.", "The crystal lies 6 meV per atom above another structure of this formula, a measured one (COD 2013549) in space group C2/m."]}, "run_times": {"this_property": ["Our DFT code, r²SCAN single point (22 atoms, 36 k-points): 6 s on 4 vCPUs (AMD EPYC 9R45).", "Our DFT code, HSE06 single point with band energies (22 atoms, 24 k-points, bands at 1 k-point): 43 s on 16 vCPUs (AMD EPYC).", "Our DFT code, r²SCAN single point with band energies (22 atoms, 72 k-points, bands at 4 k-points): 31 s on 4 vCPUs (Intel Xeon Platinum 8259CL).", "Our DFT code, r²SCAN DFPT Γ-point phonons, permittivity and Born charges with their ground state (22 atoms, 36 k-points, further k-points of its own for the field's response): 3.3 min on 4 vCPUs (Intel Xeon Platinum 8259CL).", "pydefect, finite-size charge corrections, 18 runs: 2 to 4 s each on 4 vCPUs (AMD EPYC), summing to 49 s.", "Its runs, timed or not, include those on the perfect crystal, and any on an element, but not those behind its hull of competing phases."]}}